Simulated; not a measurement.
{"formula": "LaGaO3", "space_group": "Imma", "property": "phonon spectrum", "method": {"name": "harmonic phonons by finite displacements in r²SCAN", "program": "Our DFT code for the forces and phonopy 4.13 for the interpolation, with our own scripts for the force constants and sums", "known_error": "In our tests of r²SCAN, 11 of 136 crystals with a measured structure had an imaginary mode, and in 7 crystals whose lowest mode was at 20i to 73i cm⁻¹, VASP's lay within 9 cm⁻¹ of it."}, "notes": ["The force constants are from frozen waves at 5 distinct wavevectors, on a superlattice that is at least 10 Å across.", "The LO–TO splitting is from Born charges and ε∞ found by perturbation theory in our DFT code with r²SCAN.", "The zone's boundary is listed only where a wave doubles the cell.", "A negative frequency is an imaginary one.", "Wavevectors q are in the reciprocal axes of the conventional cell. After ≡ comes the shortest equivalent one.", "The remaining notes are on the crystal's structure and ground state.", "A measured crystal that otherwise matches it is reported with a distortion to a lower symmetry, which the calculated one lacks.", "The gap in r²SCAN is typically 20 to 30% too narrow, by our tests."], "caution": "Some of these results are doubtful; see the notes after them.", "values": {"has_imaginary_modes": true, "most_imaginary_frequency_cm-1": -47, "most_imaginary_at": "q = (0, 0, 1) ≡ (0, 1, 0)", "highest_frequency_cm-1": 718, "optical_frequencies_at_gamma_cm-1": [60, 92, 135, 138, 145, 154, 159, 174, 236, 270, 273, 274, 279, 286, 299, 299, 301, 385, 400, 404, 410, 422, 448, 571, 577, 614, 718], "frequencies_at_zone_boundary_cm-1": {"q = (0, 0, 1) ≡ (0, 1, 0)": [-47, 78, 105, 107, 130, 148, 164, 166, 169, 195, 228, 241, 251, 292, 300, 302, 321, 322, 326, 366, 377, 417, 418, 504, 508, 551, 566, 594, 620, 696], "q = (0, 1/2, 1/2)": [73, 91, 96, 109, 114, 117, 154, 170, 190, 208, 212, 219, 236, 244, 272, 288, 294, 311, 350, 352, 368, 388, 503, 505, 513, 521, 521, 528, 696, 696], "q = (1/2, 1/2, 0)": [82, 82, 101, 101, 126, 126, 175, 175, 198, 198, 236, 236, 269, 269, 282, 282, 301, 301, 359, 359, 389, 389, 481, 481, 513, 513, 536, 536, 689, 689], "q = (1/2, 0, 1/2)": [83, 95, 98, 102, 110, 135, 165, 166, 199, 207, 244, 251, 263, 276, 296, 298, 301, 330, 336, 344, 373, 395, 413, 498, 518, 564, 574, 593, 639, 680]}, "dispersion_cm-1": {"(ζ, 0, 0)": {"ζ = 0": [0, 0, 0, 60, 92, 138, 145, 154, 159, 174, 185, 238, 270, 273, 279, 286, 299, 299, 301, 385, 400, 404, 410, 422, 448, 481, 577, 614, 647, 718], "ζ = 1/2*": [76, 79, 102, 121, 121, 139, 158, 184, 198, 203, 214, 251, 274, 277, 287, 297, 297, 309, 322, 372, 378, 415, 460, 465, 500, 521, 548, 567, 674, 694], "ζ = 1": [-47, 78, 105, 107, 130, 148, 164, 166, 169, 195, 228, 241, 251, 292, 300, 302, 321, 322, 326, 366, 377, 417, 418, 504, 508, 551, 566, 594, 620, 696]}, "(0, ζ, 0)": {"ζ = 0": [0, 0, 0, 60, 92, 135, 138, 145, 154, 174, 185, 236, 273, 274, 279, 286, 293, 299, 299, 385, 400, 404, 410, 422, 448, 501, 571, 614, 641, 718], "ζ = 1/2*": [-60, 74, 112, 113, 115, 115, 147, 154, 169, 173, 210, 242, 245, 282, 293, 296, 297, 303, 319, 364, 389, 411, 433, 468, 480, 504, 568, 604, 632, 711], "ζ = 1": [-47, 78, 105, 107, 130, 148, 164, 166, 169, 195, 228, 241, 251, 292, 300, 302, 321, 322, 326, 366, 377, 417, 418, 504, 508, 551, 566, 594, 620, 696]}, "(0, 0, ζ)": {"ζ = 0": [0, 0, 0, 60, 92, 135, 138, 145, 154, 159, 195, 236, 270, 273, 274, 284, 286, 299, 301, 376, 400, 404, 410, 422, 448, 551, 571, 577, 669, 718], "ζ = 1/2*": [60, 84, 98, 107, 119, 130, 163, 172, 179, 184, 223, 224, 252, 256, 273, 290, 304, 311, 318, 372, 376, 387, 471, 498, 501, 519, 541, 568, 685, 700], "ζ = 1": [-47, 78, 105, 107, 130, 148, 164, 166, 169, 195, 228, 241, 251, 292, 300, 302, 321, 322, 326, 366, 377, 417, 418, 504, 508, 551, 566, 594, 620, 696]}}, "density_of_states": {"bin_width_cm-1": 40, "percent_of_modes": [0, 3, 12, 7, 9, 8, 7, 13, 5, 6, 3, 3, 7, 4, 4, 0, 3, 4], "percent_imaginary": 0.2}, "mean_frequency_cm-1": null, "zero_point_energy_meV_per_atom": null, "vibrational_entropy_J_per_K_mol_atoms": null, "isochoric_heat_capacity_J_per_K_mol_atoms": null}, "structure": {"cell": {"a": 5.487, "b": 7.759, "c": 5.539}, "sites": [["La", "4e", 0, 0.25, 0.4943], ["Ga", "4a", 0, 0, 0], ["O", "4e", 0, 0.25, 0.9273], ["O", "8g", 0.25, 0.0394, 0.25]], "relaxed_in": "r²SCAN", "starting_structure": "a calculated one from the Materials Project"}, "ground_state": {"method": "r²SCAN", "program": "our DFT code", "energy_above_hull_meV_per_atom": 0, "magnetic_order": "none"}, "notes_on_the_results": {"notes": ["There are imaginary modes at 1 of the 5 wavevectors that were calculated. The lowest calculated mode is 47i cm⁻¹ at the zone-boundary point q = (0, 0, 1) ≡ (0, 1, 0). It has 54% of its kinetic energy on La and 46% on O. O moves furthest. So the crystal would distort at 0 K, unless zero-point motion prevents it. Heat can make such a structure stable, which harmonic phonons can't show. The interpolation between the waves goes down to 60i cm⁻¹, which may be its own error.", "The optical frequencies at Γ are without the shift of the longitudinal modes, which takes none above the highest.", "The sums over the modes don't count as values, since they need every mode to be real. With every imaginary mode, which is 0.2% of all, taken as a real one of the same size, the sums over the zone give a mean frequency of 314 cm⁻¹, a zero-point energy of 58.3 meV per atom, and at 298 K an entropy of 21.8 and a heat capacity of 20.1 J/(K·mol of atoms). The lowest gap in the spectrum runs from 614 to 620 cm⁻¹.", "The dispersion's lines are in the reciprocal axes of the conventional cell, and run from Γ up to the wave that doubles the primitive cell. A point with * is interpolated, which is least sure for the lowest branches, and can make a real mode imaginary. At ζ = 0 the longitudinal modes have their shift for that direction. A mode with * that lies below the lowest calculated one may be the interpolation's own error. Here the interpolation may well make the lowest modes too soft."]}, "run_times": {"this_property": ["Our DFT code, r²SCAN single point, 46 runs: from 14 s (10 atoms, 128 k-points) to 74 s (20 atoms, 64 k-points) on 4 vCPUs (AMD EPYC), summing to 33 min.", "Our DFT code, r²SCAN DFPT permittivity and Born charges with their ground state (10 atoms, 72 k-points, further k-points of its own for the field's response): 19 s on 4 vCPUs (AMD EPYC).", "phonopy, phonon spectrum and thermal properties from given force constants (10 atoms): 3 s on 4 vCPUs (Intel Xeon).", "phonopy, phonon density of states from given force constants (10 atoms): 2 s on 4 vCPUs (Intel Xeon).", "phonopy, phonon dispersion from given force constants (10 atoms): 1 s on 4 vCPUs (Intel Xeon).", "Together these used 2.2 vCPU-hours."]}}